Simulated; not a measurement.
{"formula": "HfAu3", "space_group": "Pmmn", "property": "Mössbauer parameters", "of": {"nucleus": "197Au"}, "method": {"name": "r²SCAN", "program": "dft", "known_error": "Those of linear gold(I) were 11 to 38% too small, and those of square-planar gold(III) up to 1.9 mm/s off, most of all where the measured one is near zero."}, "notes": ["Spin–orbit coupling is left out, which can move the gradients at and beside Hf and Au. In our tests it moved some heavy elements' by next to nothing, and Bi's in Bi₂Se₃ by over half.", "The line was fitted to shifts from −1.47 to +2.45 mm/s, so one outside that range may be further off."], "values": {"sites": {"Au1": {"isomer_shift_mm_per_s": null, "quadrupole_splitting_mm_per_s": 1.14, "Vzz_1e21_V_per_m2": 10.3, "asymmetry": 0.47, "Vzz_axis": "along a"}, "Au2": {"isomer_shift_mm_per_s": null, "quadrupole_splitting_mm_per_s": 0.7, "Vzz_1e21_V_per_m2": 6.63, "asymmetry": 0.04, "Vzz_axis": "towards a neighbouring Au"}}}, "structure": {"origin_choice": 2, "cell": {"a": 4.825, "b": 6.06, "c": 4.915}, "sites": [["Hf", "2a", 0.25, 0.25, 0.1605], ["Au", "2b", 0.25, 0.75, 0.1558], ["Au", "4e", 0.25, 0.5021, 0.6634]], "relaxed_in": "r²SCAN", "starting_structure": "a calculated one from the Materials Project"}, "ground_state": {"method": "r²SCAN", "program": "dft", "energy_above_hull_meV_per_atom": 0, "magnetic_order": "none"}, "notes_on_the_results": {"notes": ["The parameters are for atoms at rest. Velocities are for the γ ray of 77.3 keV. The splitting has the sign of eQVzz, for the ground level's tabulated quadrupole moment Q of +547 mb (Stone, IAEA, INDC(NDS)-0833, 2021). A site's number counts its element's sites in the structure's order.", "At Au1 the isomer shift comes out as +2.56 mm/s.", "At Au2 the isomer shift comes out as +3.13 mm/s.", "By Löwdin's projections in the DFT code, Au1's d orbitals hold 9.61 electrons, and dxy + dx²−y² − (dxz + dyz)/2 − dz² is +0.02, with z along the axis of Vzz; Au2's d orbitals hold 9.60 electrons, and dxy + dx²−y² − (dxz + dyz)/2 − dz² is −0.03, with z along the axis of Vzz. These counts move charge from anions to cations, so they compare only between sites with like neighbours, and to about 0.03 electron. A positive imbalance makes Vzz more positive, but uneven p orbitals, which aren't counted, often outweigh it.", "The isomer shift is against a source in Pt, from the density at the nucleus by a straight line that is fitted to the measured shifts of 12 sites. It misses those by nearly a fifth of their range, so the shift isn't given as a value."]}, "run_times": {"this_property": ["r²SCAN single point with electric field gradients (8 atoms, 2,772 k-points): 69 s on 16 vCPUs (Intel Xeon).", "r²SCAN single point with electric field gradients on a coarser k-mesh as a check (8 atoms, 1,280 k-points): 65 s on 4 vCPUs (Intel Xeon).", "r²SCAN single point (8 atoms, 588 k-points): 32 s on 4 vCPUs (AMD EPYC).", "Together these used 25 vCPU-minutes."]}}